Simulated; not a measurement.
{"material": "amorphous SiO₂/largely crystalline HfO₂ with an oxide layer of 50% Ba and 50% Bi", "family": "dipole layers between amorphous silica and largely crystalline hafnia", "design": {"dopant": "Ba", "codopant": "Bi", "share": 50}, "added_cations_1e14_per_cm2": {"Ba": 3.63, "Bi": 3.63}, "method": "Learned potentials made this structure. NEP89 quenched the two films, and PET-MAD relaxed them, and then, with every mass set to 25 u, melted the middle of the stack at 5000 K, held it at 3200 K for 4.5 ps, cooled it to 1400 K in 9 ps and then to 100 K, and relaxed it. r²SCAN at 500 eV (PAW, Γ point, dipole correction) then relaxed it for up to 12 steps, towards 0.12 eV/Å. Atoms tagged 0 stayed where the potentials put them, and those tagged 2 moved as one body. The undoped stacks' and crystalline oxides' values were calculated beforehand in the DFT code, with the same PAW files. A threshold shift is the vacuum step of a blank, which is the same stack with a layer of HfO₂, less this stack's.", "check_against_measurements": "This method missed its check: for six elements, differences between mean shifts were 0.32 V off, where 0.25 was allowed and predicting no change gives 0.44. That supports a large change's direction, and not its size. The other quantities are unchecked. No measured shift was compared for Ba. No measured shift was compared for Bi.", "limits": "There is no silicon channel, gate metal or fixed charge, and the layer was put at the interface by hand. The potentials have no explicit long-range electrostatics. PET-MAD's energies favour large dipoles more than r²SCAN's do, so it probably exaggerates differences between layers. The slab's free faces can set its gap. The melt's height is fixed by an assumed volume for each oxide, which the added thickness mostly repeats.", "note": "This is one small glass. Its step scatters from glass to glass by 0.6 to 1.2 V, depending on the layer, so only the mean of many is a prediction. A state's shares are as the DFT code divides it among the atoms, and another division would give other shares.", "zero_of_the_shifts": "The blank only adds HfO₂ to HfO₂, which should shift nothing, yet its vacuum step lies 0.26 ± 0.05 V from that of the stack with no layer, for an unknown cause. So the zero of these shifts is unsure by about that much, and those from the blank were mostly more negative than the measured ones.", "threshold_shift_of_all_cells_V": {"mean": -1.156, "standard_error": 0.077, "cells": 127, "mean_from_the_stack_with_no_layer": -0.893}, "r2SCAN": {"vacuum_step_hafnia_less_silica_eV": -1.281, "slab_gap_eV": 3.489, "highest_filled_state_shares": {"O": 0.94, "Si": 0.04, "Hf": 0.0, "Ba": 0.01, "Bi": 0.0}, "lowest_empty_state_shares": {"O": 0.47, "Si": 0.03, "Hf": 0.08, "Ba": 0.03, "Bi": 0.4}, "threshold_shift_V": 0.734, "largest_force_left_eV_per_angstrom": 0.201, "dopants": {"Ba": {"effective_coordination_number": 5.78, "oxygen_bond_angstrom": 2.698, "share_of_its_oxygens_on_Si": 0.42, "share_of_its_oxygens_on_Hf": 0.75}, "Bi": {"effective_coordination_number": 4.0, "oxygen_bond_angstrom": 2.227, "share_of_its_oxygens_on_Si": 0.56, "share_of_its_oxygens_on_Hf": 0.56}}, "Si_O_Si_bridges": 39, "oxygens_on_one_Si": 18, "O_O_bonds": 0}, "structure_from_the_learned_potentials": {"cell_angstrom": [10.5, 10.5, 29.0], "elements": "O O Si Si O O O O O Si O O O Si Si Si O O Si O Si O O Si O Si O Si O O O O O O O Si Si O Si O Si Si Si O O O Si Si O Si O O O O Si O O Si O O O O O O Si O O O O O Si O Hf O O O O Hf Hf Hf O O O O O Hf O Hf O Hf O O O O Hf Hf O O Hf O O O Hf Hf Hf O O O O Hf O O Hf O O Hf Hf O O O O O O O O Hf O Hf O O O O Hf O O O Hf Hf O Hf O O Hf O O Ba O Bi O Bi O Ba Bi O O Bi O Ba O O O Ba", "tags": "010111000101001111101011001110110110000000100001010000011011101101010011221212221111212121112222121211121222112221121122122111121112122122211212111111111111111111", "positions_angstrom": [[4.548, 9.423, 6.146], [9.784, 3.404, 9.283], [1.286, 8.733, 8.755], [0.255, 2.105, 9.701], [2.769, 3.414, 12.704], [3.671, 1.111, 10.559], [8.358, 1.677, 8.316], [8.595, 7.397, 7.609], [8.01, 4.345, 7.421], [4.104, 5.333, 9.873], [7.079, 8.586, 5.656], [1.401, 2.676, 10.657], [4.397, 6.359, 8.533], [4.321, 5.8, 7.036], [4.057, 7.562, 11.697], [3.814, 7.04, 14.504], [9.272, 8.942, 9.993], [5.755, 6.203, 17.752], [10.288, 5.077, 13.492], [0.946, 1.65, 8.298], [9.318, 7.462, 9.152], [2.76, 8.645, 8.067], [5.986, 1.518, 9.564], [9.541, 0.631, 17.149], [8.089, 6.135, 5.43], [7.242, 4.876, 6.077], [4.826, 6.28, 10.998], [4.484, 2.149, 9.585], [4.216, 9.009, 10.942], [6.336, 0.711, 5.174], [2.601, 4.963, 10.356], [3.996, 6.827, 19.919], [6.229, 2.314, 7.213], [9.641, 9.928, 12.613], [8.072, 0.307, 16.46], [0.662, 1.818, 6.687], [0.393, 9.435, 6.08], [3.767, 2.085, 8.148], [6.037, 2.273, 5.616], [2.039, 2.406, 6.111], [8.977, 3.139, 7.885], [6.831, 1.205, 8.214], [2.999, 10.158, 11.011], [0.237, 0.528, 5.781], [6.647, 10.227, 7.593], [4.456, 2.57, 5.475], [3.451, 2.866, 6.73], [9.081, 10.186, 11.058], [1.895, 8.942, 5.638], [1.875, 3.999, 11.473], [9.952, 2.892, 6.602], [6.951, 3.549, 5.104], [3.434, 4.455, 7.013], [9.718, 8.455, 5.487], [8.378, 7.651, 6.022], [4.774, 3.79, 9.876], [8.672, 6.354, 10.046], [3.227, 8.516, 6.493], [7.549, 0.1, 11.24], [0.488, 6.422, 14.031], [2.46, 10.19, 12.529], [3.613, 6.975, 6.166], [7.118, 9.174, 14.042], [2.496, 7.194, 11.805], [6.135, 9.835, 6.096], [0.515, 4.648, 12.068], [0.512, 7.299, 8.932], [9.956, 0.964, 10.493], [0.296, 9.447, 7.693], [5.799, 5.492, 6.47], [4.471, 7.079, 17.323], [1.714, 9.617, 10.09], [1.541, 0.185, 22.366], [5.376, 8.939, 21.887], [7.9, 5.37, 18.95], [0.172, 0.189, 23.839], [7.816, 3.526, 16.509], [9.378, 1.934, 23.466], [1.54, 7.185, 22.365], [9.378, 8.933, 23.469], [9.756, 9.942, 18.21], [9.766, 8.508, 15.493], [1.053, 0.288, 20.176], [6.47, 3.531, 20.12], [5.421, 7.188, 23.845], [4.651, 8.808, 20.031], [8.233, 0.184, 23.894], [5.763, 5.518, 19.676], [2.653, 1.935, 22.082], [9.741, 5.686, 19.874], [1.61, 3.864, 20.316], [5.948, 3.888, 13.305], [0.173, 7.188, 23.839], [8.232, 3.685, 23.893], [4.125, 8.934, 23.47], [6.789, 7.185, 22.371], [8.721, 5.224, 13.275], [0.125, 5.441, 21.882], [8.81, 9.983, 14.519], [7.901, 1.935, 22.083], [1.405, 7.164, 20.304], [6.423, 10.421, 20.139], [4.307, 3.462, 14.167], [1.54, 3.685, 22.365], [0.563, 2.238, 19.606], [8.232, 7.184, 23.896], [5.421, 0.187, 23.844], [7.902, 5.436, 22.082], [4.053, 4.285, 19.026], [7.992, 3.333, 18.536], [7.903, 8.934, 22.083], [5.421, 3.687, 23.845], [4.125, 5.434, 23.471], [9.483, 3.589, 19.921], [1.747, 2.509, 18.068], [4.126, 1.934, 23.472], [5.32, 1.504, 19.669], [6.451, 7.35, 20.273], [0.126, 8.939, 21.882], [5.375, 5.44, 21.888], [9.398, 7.651, 19.601], [0.172, 3.686, 23.837], [2.98, 3.686, 23.893], [3.862, 0.078, 19.969], [2.653, 2.596, 15.475], [3.469, 3.215, 17.343], [6.702, 1.817, 18.132], [6.79, 0.184, 22.372], [3.064, 6.246, 17.44], [7.711, 1.31, 14.177], [1.49, 8.588, 17.817], [2.981, 0.185, 23.894], [2.417, 5.6, 19.395], [0.125, 1.94, 21.88], [2.654, 8.935, 22.079], [0.567, 5.543, 18.44], [9.377, 5.435, 23.467], [6.789, 3.685, 22.371], [5.374, 1.94, 21.887], [6.649, 1.972, 15.968], [5.121, 3.609, 16.104], [2.98, 7.185, 23.892], [0.475, 8.921, 19.521], [2.653, 5.435, 22.081], [0.012, 0.747, 15.818], [2.986, 10.299, 16.521], [2.447, 7.952, 14.798], [1.116, 8.31, 12.913], [4.777, 7.464, 15.754], [6.209, 0.269, 12.944], [4.672, 8.585, 17.984], [7.592, 4.505, 11.147], [0.765, 7.115, 16.313], [0.105, 3.934, 14.636], [4.287, 1.57, 17.864], [1.027, 2.156, 14.248], [9.562, 1.951, 18.102], [6.977, 5.562, 15.07], [3.723, 5.451, 14.459], [5.087, 1.442, 14.746], [4.627, 7.665, 13.223], [7.554, 8.596, 18.184]]}, "structure_after_r2SCAN": {"cell_angstrom": [10.5, 10.5, 29.0], "elements": "O O Si Si O O O O O Si O O O Si Si Si O O Si O Si O O Si O Si O Si O O O O O O O Si Si O Si O Si Si Si O O O Si Si O Si O O O O Si O O Si O O O O O O Si O O O O O Si O Hf O O O O Hf Hf Hf O O O O O Hf O Hf O Hf O O O O Hf Hf O O Hf O O O Hf Hf Hf O O O O Hf O O Hf O O Hf Hf O O O O O O O O Hf O Hf O O O O Hf O O O Hf Hf O Hf O O Hf O O Ba O Bi O Bi O Ba Bi O O Bi O Ba O O O Ba", "tags": "010111000101001111101011001110110110000000100001010000011011101101010011221212221111212121112222121211121222112221121122122111121112122122211212111111111111111111", "positions_angstrom": [[4.548, 9.423, 6.146], [9.798, 3.419, 9.264], [1.286, 8.733, 8.755], [0.261, 2.122, 9.692], [2.911, 3.549, 12.522], [3.671, 1.172, 10.538], [8.358, 1.677, 8.316], [8.595, 7.397, 7.609], [8.01, 4.345, 7.421], [4.168, 5.341, 9.84], [7.079, 8.586, 5.656], [1.389, 2.712, 10.658], [4.397, 6.359, 8.533], [4.321, 5.8, 7.036], [4.139, 7.638, 11.517], [3.924, 7.265, 14.303], [9.298, 8.968, 9.967], [6.102, 6.491, 17.457], [10.412, 5.176, 13.383], [0.946, 1.65, 8.298], [9.322, 7.479, 9.141], [2.76, 8.645, 8.067], [5.997, 1.52, 9.561], [9.855, 0.921, 16.96], [8.089, 6.135, 5.43], [7.242, 4.876, 6.077], [4.894, 6.301, 10.937], [4.51, 2.176, 9.567], [4.248, 9.06, 10.714], [6.336, 0.711, 5.174], [2.635, 4.986, 10.189], [4.422, 7.143, 19.659], [6.229, 2.314, 7.213], [9.699, 9.964, 12.561], [8.369, 0.602, 16.339], [0.662, 1.818, 6.687], [0.393, 9.435, 6.08], [3.767, 2.085, 8.148], [6.037, 2.273, 5.616], [2.039, 2.406, 6.111], [8.977, 3.139, 7.885], [6.831, 1.205, 8.214], [3.043, 10.192, 10.916], [0.237, 0.528, 5.781], [6.647, 10.227, 7.593], [4.456, 2.57, 5.475], [3.451, 2.866, 6.73], [9.088, 10.204, 11.031], [1.895, 8.942, 5.638], [1.927, 4.085, 11.343], [9.952, 2.892, 6.602], [6.951, 3.549, 5.104], [3.434, 4.455, 7.013], [9.718, 8.455, 5.487], [8.378, 7.651, 6.022], [4.831, 3.802, 9.853], [8.656, 6.385, 10.026], [3.227, 8.516, 6.493], [7.547, 0.066, 11.238], [0.591, 6.522, 13.962], [2.564, 10.189, 12.45], [3.613, 6.975, 6.166], [7.262, 9.21, 14.188], [2.591, 7.232, 11.663], [6.135, 9.835, 6.096], [0.633, 4.814, 11.948], [0.512, 7.299, 8.932], [9.935, 1.006, 10.482], [0.296, 9.447, 7.693], [5.799, 5.492, 6.47], [4.8, 7.366, 17.066], [1.702, 9.658, 10.064], [1.966, 0.491, 22.084], [5.801, 9.246, 21.605], [8.321, 5.687, 18.627], [0.597, 0.495, 23.557], [8.018, 3.767, 16.255], [9.803, 2.241, 23.185], [1.965, 7.491, 22.083], [9.803, 9.24, 23.187], [10.057, 10.336, 18.133], [9.816, 8.617, 15.533], [1.503, 0.569, 19.943], [6.901, 3.885, 19.866], [5.846, 7.494, 23.563], [5.12, 9.12, 19.732], [8.658, 0.491, 23.613], [6.179, 5.822, 19.392], [3.078, 2.241, 21.801], [10.133, 5.95, 19.632], [2.034, 4.122, 20.028], [6.062, 4.297, 13.025], [0.598, 7.494, 23.558], [8.657, 3.992, 23.612], [4.55, 9.24, 23.188], [7.214, 7.492, 22.089], [8.859, 5.336, 13.122], [0.55, 5.747, 21.6], [8.946, 10.127, 14.466], [8.326, 2.242, 21.801], [1.812, 7.47, 20.038], [6.82, 10.72, 19.899], [4.494, 3.74, 13.907], [1.965, 3.992, 22.084], [0.988, 2.493, 19.345], [8.657, 7.49, 23.614], [5.846, 0.493, 23.562], [8.326, 5.742, 21.8], [4.456, 4.558, 18.765], [8.434, 3.649, 18.24], [8.328, 9.241, 21.801], [5.846, 3.993, 23.564], [4.55, 5.741, 23.19], [9.897, 3.874, 19.668], [2.35, 2.494, 17.929], [4.551, 2.24, 23.19], [5.769, 1.813, 19.402], [6.875, 7.656, 19.977], [0.551, 9.246, 21.601], [5.8, 5.746, 21.606], [9.771, 7.909, 19.375], [0.597, 3.993, 23.556], [3.405, 3.992, 23.612], [4.308, 0.39, 19.476], [2.87, 2.958, 15.328], [3.86, 3.512, 17.077], [7.235, 2.083, 18.036], [7.215, 0.49, 22.09], [3.4, 6.543, 17.252], [7.77, 1.359, 14.048], [1.745, 8.852, 17.61], [3.406, 0.491, 23.612], [2.834, 5.905, 19.174], [0.55, 2.246, 21.599], [3.079, 9.242, 21.797], [0.975, 5.776, 18.214], [9.802, 5.741, 23.186], [7.214, 3.992, 22.089], [5.799, 2.247, 21.606], [6.776, 2.243, 15.867], [5.393, 3.991, 15.79], [3.405, 7.491, 23.611], [0.794, 9.222, 19.324], [3.078, 5.742, 21.799], [0.307, 0.84, 15.617], [3.223, 10.64, 16.566], [2.557, 8.171, 14.602], [1.203, 8.362, 12.738], [4.957, 7.702, 15.484], [6.242, 0.212, 12.983], [5.059, 8.866, 17.69], [7.716, 4.436, 11.067], [1.001, 7.333, 16.174], [0.214, 3.965, 14.446], [4.979, 1.933, 17.345], [1.321, 2.298, 14.092], [10.05, 2.338, 17.738], [7.143, 5.931, 14.786], [3.764, 5.687, 14.261], [5.238, 1.787, 14.466], [4.738, 7.87, 13.013], [7.992, 8.718, 17.793]]}, "run_times": ["melt and quench of 2 cells with the learned potential PET-MAD, 64 runs (162 atoms): 2,281 to 5,493 s each on 4 vCPUs (AMD EPYC, Intel Xeon).", "r²SCAN relaxation, 128 runs (162 atoms): 98 to 1,058 s each on 16 vCPUs (AMD EPYC, Intel Xeon).", "HSE06 single point, 4 runs (162 atoms): 398 to 1,083 s each on 16 vCPUs (AMD EPYC, Intel Xeon)."]}